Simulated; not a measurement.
{"property": "how strain changes a hop's barrier", "host": "polar orthorhombic HfO2", "formula": "HfO2", "defect": "N on a site of O paired with a vacancy of O", "symbol": "N_O–v_O", "method": "Plane-wave PAW DFT, in a supercell of 144 sites with one k-point away from Γ, Gaussian smearing of 0.01 eV and no symmetry, at 0 K and without vibrations, dispersion or spin–orbit coupling. The starts are the lowest form and the highest saddle of the lowest path for long-range travel that a search with elastic bands had found in r²SCAN, without strain and with an older build. That path keeps the vacancy within 4.3 Å of the guest. r²SCAN relaxed the atoms to 0.005 eV/Å without strain, and to 0.01 at each strain of the series. The saddle, to twice those forces, came from a minimum-mode search that tested its curvature and order once but not its ends, and was mostly followed by relaxations across that mode and our own Newton steps along it. HSE06 and PBEsol each moved the atoms again, without strain. Each method has its own lattice and elastic constants, and its cutoff's middle is 570 eV in r²SCAN, 510 eV in HSE06 and 510 eV in PBEsol. Each relaxed cell was searched for lower electronic states. A strained one starts from the unstrained structure and magnetic order, so another form may come lower under strain. Dipoles come from the stress less the perfect supercell's, averaged over the defect's own symmetry. Charged formation energies have Kumagai and Oba's correction, with r²SCAN's static permittivity and its slope in the strain. Their dipoles take the band edge's own slope, in place of the program's estimated offset. A barrier is a plain difference of energies.", "known_error": "This kind missed its check against measurements. The main methods missed five measured migration volumes, all small, by 93% of their mean size on average. Only one was in a host with a gap, germanium, where r²SCAN has the right sign but over twice the size. No saddle's anisotropy was checked. A migration volume can depend on the supercell's size, mostly in oxides and Ge. In r²SCAN a larger supercell changed 13 of 77 migration volumes by over 10% and 0.5 Å³, with a median of 19% among those. Ten of them were among the 32 in oxides, and two among the five in Ge.", "definitions": "Strain and stress are positive in tension. The conventional cell's a lies along x and its b in the plane of x and y, and tensors are listed as xx, yy, zz, yz, xz and xy. The elastic dipole is minus the formation energy's slope in the strain, with the atoms' chemical potentials fixed. The relaxation volume is that energy's slope in the pressure, where 1 Å³ is 6.24 meV/GPa. It's the crystal's change of volume at a fixed number of sites. An atom's listed neighbours are only its nearest, and may leave out bonds that are over about a tenth longer. So these volumes and the series leave out the new site that a vacancy's atom may take elsewhere, which its formation volume and enthalpy would include. A charged defect's values depend on where its electrons go, and have the Fermi level tied to the valence band's top unless they name the conduction band. Where a strain splits either edge, dipoles and slopes take its mean. The barrier is the saddle's energy over the lowest form's, which needn't lie beside it, and leaves out the defect's formation. The migration dipole is the saddle's less the mean over the lowest form's orientations, and a positive migration volume means that pressure raises the barrier. Under biaxial strain the crystal is a film on the named plane with a free face, and under uniaxial stress a bar along the named direction with free sides, both by linear elasticity.", "notes": ["Another form lay within 0.15 eV of the lowest, and could fall below it under strain.", "This charge needn't be the stable one at a given Fermi level.", "The series changes the barrier by more than the margin at which the search met another saddle on this path and another path's top. No such rival was strained, so at the larger strains this needn't be the barrier to travel.", "Without strain, one such path runs only along one line, or any equivalent one, and the search found none as low that spreads further."], "host_crystal": {"space_group": "Pca2_1", "a_b_c_Å": {"r²SCAN": [5.246, 5.03, 5.059], "HSE06": [5.245, 5.034, 5.061], "PBEsol": [5.228, 5.018, 5.042]}, "volume_per_atom_Å3": {"r²SCAN": 11.12, "HSE06": 11.14, "PBEsol": 11.02}, "bulk_modulus_GPa": {"r²SCAN": 223, "HSE06": 222, "PBEsol": 222}, "elastic_constants_in_r²SCAN_GPa": {"C11": 391, "C12": 149, "C13": 112, "C22": 419, "C23": 134, "C33": 411, "C44": 98, "C55": 94, "C66": 138}, "band_gap_eV": {"r²SCAN": 4.94, "HSE06": 6.09, "PBEsol": 4.34}, "gap_under_pressure_meV_per_GPa": {"r²SCAN": 11.1, "HSE06": 8.8, "PBEsol": 11.4}}, "lowest_form": {"charge": 1, "net_spin_μB": 0, "structure_in_r²SCAN": {"point_group_within_0.1_Å": "1", "in_words": "One N has 4 Hf at 2.06 to 2.25 Å, and lies 0.32 Å from a site of O, which in the perfect crystal has 4 neighbours at a mean 2.18 Å. A site of O, which in the perfect crystal has 3 neighbours at a mean 2.10 Å, is empty, with 3 Hf at 2.27 to 2.35 Å from its middle.", "nearest_atoms_Å": ["N -0.32 -1.02 -0.27", "Hf -1.60 -0.06 1.03", "Hf 0.89 -0.09 -1.73", "Hf -1.72 -2.26 -1.49", "Hf 1.15 -2.23 0.93", "Hf 1.29 2.91 1.09"]}, "Bader_charges_and_volumes_in_r²SCAN": "N -1.78 e and 14.8 Å³; the perfect host's Hf +2.74 e and 9.8 Å³; the perfect host's O -1.37 e and 11.8 Å³", "elastic_dipole_eV": {"r²SCAN": [0.1, -0.2, 5.8, 2.0, -3.3, 3.5], "HSE06": [-0.1, -0.4, 5.6, 2.2, -3.3, 3.8], "PBEsol": [0.2, -0.3, 5.4, 1.9, -3.1, 3.4]}, "relaxation_volume_Å3": {"r²SCAN": 1.4, "HSE06": 1.3, "PBEsol": 1.4}, "relaxation_volume_with_the_Fermi_level_at_the_conduction_band_Å3": {"r²SCAN": 3.2, "HSE06": 2.7, "PBEsol": 3.2}}, "saddle": {"charge": 1, "net_spin_μB": 0, "structure_in_r²SCAN": {"point_group_within_0.1_Å": "1", "in_words": "One N lies between the sites, with 2 Hf at 1.97 to 1.98 Å. A site of O, which in the perfect crystal has 4 neighbours at a mean 2.18 Å, is empty, with 4 Hf at 2.15 to 2.40 Å from its middle. A site of O, which in the perfect crystal has 4 neighbours at a mean 2.18 Å, is empty, with 4 Hf at 2.19 to 2.34 Å from its middle. The host's other largest moves are O by 0.30 Å.", "nearest_atoms_Å": ["N -0.07 -0.04 0.01", "Hf -1.27 1.52 0.16", "Hf 1.62 -1.06 0.06", "Hf -1.51 -1.01 -2.47", "O 0.15 0.00 -3.50", "Hf 1.27 1.47 2.57", "Hf 1.23 1.50 -2.45", "Hf -1.53 -1.04 2.53"]}, "Bader_charges_and_volumes_in_r²SCAN": "N -1.71 e and 16.6 Å³", "elastic_dipole_eV": {"r²SCAN": [8.6, 11.2, -5.8, -4.0, 0.4, 0.4], "HSE06": [8.7, 11.1, -5.5, -4.0, 0.4, 0.4], "PBEsol": [8.0, 10.1, -6.1, -4.0, 0.4, 0.2]}, "relaxation_volume_Å3": {"r²SCAN": 3.1, "HSE06": 3.3, "PBEsol": 2.6}, "relaxation_volume_with_the_Fermi_level_at_the_conduction_band_Å3": {"r²SCAN": 4.9, "HSE06": 4.7, "PBEsol": 4.4}}, "hop": {"largest_moves_between_its_ends": "N by (0.1, 0.0, 2.0) Å", "barrier_eV": {"r²SCAN": 1.25, "HSE06": 1.31, "PBEsol": 1.3}, "migration_dipole_eV": {"r²SCAN": [8.5, 11.4, -11.6, -4.0, 0.4, 0.4], "HSE06": [8.9, 11.6, -11.1, -4.0, 0.4, 0.4], "PBEsol": [7.8, 10.5, -11.4, -4.0, 0.4, 0.2]}, "migration_volume_Å3": {"r²SCAN": 1.7, "HSE06": 2.0, "PBEsol": 1.2}, "slopes_of_the_barrier": {"meV_per_%_of_biaxial_strain": {"(0 0 1)": {"r²SCAN": -268, "HSE06": -269, "PBEsol": -256}}, "meV_per_%_of_strain_under_uniaxial_stress": {"[1 0 0]": {"r²SCAN": -71, "HSE06": -73, "PBEsol": -67}}}, "classical_rates_with_an_assumed_prefactor_of_1e13_per_s": {"at_400_°C": {"log10_of_hops_per_s": {"r²SCAN": 3.7, "HSE06": 3.2, "PBEsol": 3.3}, "factor_at_1_GPa_of_pressure": {"r²SCAN": 0.83, "HSE06": 0.81, "PBEsol": 0.88}, "range_of_the_methods_in_decades": 0.4}}}, "agreement_of_the_methods": "Each of the defect's volumes and slopes has 3 methods. Of the 7 that aren't close to zero, they agree on every sign, and their range is a median 10% of the largest size.", "series_in_r²SCAN": {"hydrostatic_pressure": {"volume_change_%": [-1.5, 0.0, 1.5], "pressure_GPa": [3.49, 0.0, -3.19], "lowest_form": {"mean_distance_from_N_to_its_4_nearest_Hf_Å": [2.152, 2.164, 2.175], "mean_distance_from_an_empty_site_of_O_to_its_neighbours_Å": [2.304, 2.32, 2.337]}, "saddle": {"mean_distance_from_N_to_its_2_nearest_Hf_Å": [1.972, 1.975, 1.977], "mean_distance_from_an_empty_site_of_O_to_its_neighbours_Å": [2.28, 2.296, 2.312]}, "barrier_eV": [1.279, 1.248, 1.209]}, "biaxial_strain_on_(0 0 1)": {"strain_%": [-2.0, -1.0, 0.0, 1.0, 2.0], "stress_GPa": [-10.48, -5.03, 0.0, 4.53, 8.4], "volume_change_per_unit_strain": 1.4, "lowest_form": {"mean_distance_from_N_to_its_4_nearest_Hf_Å": [2.143, 2.153, 2.164, 2.173, 2.182], "mean_distance_from_an_empty_site_of_O_to_its_neighbours_Å": [2.289, 2.304, 2.32, 2.337, 2.354]}, "saddle": {"mean_distance_from_N_to_its_2_nearest_Hf_Å": [1.954, 1.964, 1.975, 1.986, 1.997], "mean_distance_from_an_empty_site_of_O_to_its_neighbours_Å": [2.274, 2.284, 2.296, 2.307, 2.32]}, "barrier_eV": [1.767, 1.513, 1.248, 0.978, 0.714]}, "uniaxial_stress_along_[1 0 0]": {"strain_%": [-1.0, 0.0, 1.0], "stress_GPa": [-3.38, 0.0, 3.15], "volume_change_per_unit_strain": 0.52, "lowest_form": {"mean_distance_from_N_to_its_4_nearest_Hf_Å": [2.159, 2.164, 2.168], "mean_distance_from_an_empty_site_of_O_to_its_neighbours_Å": [2.314, 2.32, 2.326]}, "saddle": {"mean_distance_from_N_to_its_2_nearest_Hf_Å": [1.97, 1.975, 1.979], "mean_distance_from_an_empty_site_of_O_to_its_neighbours_Å": [2.291, 2.296, 2.301]}, "barrier_eV": [1.315, 1.248, 1.174]}}, "run_times": ["r²SCAN relaxation and search for lower states of the perfect supercell, in the DFT code (144 atoms): 171 s on 16 vCPUs (AMD EPYC).", "r²SCAN relaxation and search for lower states, in the DFT code (143 atoms): 123 s on 16 vCPUs (AMD EPYC).", "r²SCAN relaxations and searches for lower states under strain of the perfect supercell, in the DFT code, 3 runs (144 atoms): 252 to 462 s each on 16 vCPUs (AMD EPYC).", "r²SCAN relaxations and searches for lower states under strain, in the DFT code (143 atoms): 865 s on 16 vCPUs (AMD EPYC).", "r²SCAN saddle search and search for lower states, in the DFT code (143 atoms): 433 s on 16 vCPUs (AMD EPYC).", "r²SCAN saddle searches and searches for lower states under strain, in the DFT code (143 atoms): 1,389 s on 16 vCPUs (AMD EPYC).", "HSE06 relaxation and search for lower states of the perfect supercell, in the DFT code (144 atoms): 43 s on one H200.", "HSE06 relaxation and search for lower states, in the DFT code (143 atoms): 44 s on one H200.", "HSE06 saddle search and search for lower states, in the DFT code (143 atoms): 43 s on one H200.", "PBEsol relaxation and search for lower states of the perfect supercell, in the DFT code (144 atoms): 105 s on 8 vCPUs (AMD EPYC).", "PBEsol relaxation and search for lower states, in the DFT code (143 atoms): 124 s on 8 vCPUs (AMD EPYC).", "PBEsol saddle search and search for lower states, in the DFT code (143 atoms): 218 s on 8 vCPUs (AMD EPYC)."]}